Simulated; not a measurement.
{"material": "amorphous SiZrO₄ on GaSb", "family": "amorphous insulators on silicon, germanium and other cubic channels", "design": {"channel": "GaSb", "host": "Si", "guest": "Zr", "share": 0.5, "nitrogen": 0}, "what": "one periodic stack of amorphous SiZrO₄ and GaSb(001), with two interfaces", "formula": "Ga48Zr27O120Sb40Si27", "method": "A stack is periodic, with two abrupt interfaces on GaSb(001), and has no native oxide, interlayer, hydrogen or fixed charge. Both of the channel's faces end in Ga. The insulator has just enough extra anions to take the electrons of the faces' cut bonds. The insulator was melted and quenched between the faces by the learned potential PET-MAD, with every mass set to 25 u, under restraints that keep the channel whole, its back bonds free of anions, the anions apart and the film unpolarised. Then r²SCAN relaxed it for up to about eight steps at one k-point, with the channel's inner planes held, and lined up the two sides by the potentials at their atoms. The insulator's edges are medians over 6 cells of the glass alone, which PET-MAD quenched and r²SCAN relaxed. They are from PBE0 with 1/ε∞ of exact exchange, in one snapshot of PET-MAD's zero-point and 300 K vibrations. The channel's edges are HSE06's at r²SCAN's lattice, with the valence edge raised as spin–orbit coupling raises r²SCAN's. The code is our DFT code, but for the channel's lattice and spin–orbit shift and the glass's ε∞, which are VASP's.", "check_against_measurements": {"summary": "This method failed its check, against internal photoemission from one group on 12 channels and photoemission from seven groups on silicon. Between channels, a change in the insulator's conduction edge over the channel's valence edge was 0.68 eV off (root mean square), where 0.5 was allowed and predicting no change gives 0.70. A change of insulator was 0.69 eV off for electrons, against 0.64, and 0.87 for holes, against 0.92. Without silica, both were about twice as far off as predicting no change. Against internal photoemission, the conduction edges of insulators other than silica lay 0.5 eV too low on silicon, on average, and 0.5 eV too high on germanium. Barriers for holes were 0.7 eV too high on average, and Al₂O₃'s and HfO₂'s on silicon 0.9 to 2.3 eV too high. Nine of the alloy channels weren't compared, SiGe among them. The channel's gap, which the barrier for electrons subtracts, is unchecked, as are the density, the permittivity and the bonds.", "properties": {}}, "caveats": ["The potential feels no long-range field, and it sets where the ions near the interface end up, and so the interface's dipole. Melting eight pairs again in r²SCAN moved their mean barriers by up to 0.7 eV, and the standard errors leave that out.", "A stack has a gap if r²SCAN gives it over 0.3 eV at its one k-point. The others are averaged in, and the mean is unsound if they are the majority.", "By our own rule, a cell is partly crystallised if its cations' strongest Bragg peak is over half a perfect crystal's. Glassy ones have 0.15 to 0.4 of it, and some lie between.", "The hybrid's gaps of these glasses can miss those of real films by about 2 eV either way. Silica's is 9.9 eV against a measured 8.9 (Afanas'ev and Stesmans, 2000)."], "this_stack": {"electron_barrier_ev": 2.162, "hole_barrier_ev": 4.63, "r2scan_gap_at_one_k_point_ev": 0.984}, "mean_of_all_stacks": {"electron_barrier_ev": 2.404, "hole_barrier_ev": 4.388, "percent_with_a_gap": 100.0}, "partly_crystallised": false, "strongest_bragg_peak_of_the_cations": 0.154, "mean_atom_of_the_channel_faces": {"bonds_to_insulator_anions": 2.062, "bonds_to_insulator_cations": 0.062, "bonds_along_the_face": 0.0, "share_with_under_four_bonds": 0.062}, "largest_force_left_ev_angstrom": 0.065, "quench_ps": 13.8, "structure_from_learned_potential": {"lattice_angstrom": [[12.272, 0.0, 0.0], [0.0, 12.272, 0.0], [0.0, 0.0, 33.434]], "sites_fractional": [["Ga", 0.9772, 0.9489, 0.4534], ["Ga", 0.1858, 0.2141, 0.462], ["Ga", 0.0531, 0.5333, 0.4491], ["Ga", 0.2677, 0.7706, 0.4549], ["Ga", 0.4821, 0.9699, 0.4532], ["Ga", 0.7733, 0.2719, 0.4659], ["Ga", 0.508, 0.5208, 0.4762], ["Ga", 0.7806, 0.7695, 0.4625], ["Sb", 0.1301, 0.3696, 0.4096], ["Sb", 0.3618, 0.1238, 0.4187], ["Sb", 0.128, 0.8692, 0.4066], ["Sb", 0.3905, 0.6275, 0.4169], ["Sb", 0.6218, 0.3812, 0.4233], ["Sb", 0.877, 0.1247, 0.4175], ["Sb", 0.6315, 0.8671, 0.4123], ["Sb", 0.8782, 0.6218, 0.4148], ["Ga", 0.9934, 0.2445, 0.3675], ["Ga", 0.2499, 0.0042, 0.3663], ["Ga", 0.9953, 0.7452, 0.3658], ["Ga", 0.2628, 0.5051, 0.3691], ["Ga", 0.4987, 0.255, 0.3726], ["Ga", 0.7533, 0.0039, 0.3692], ["Ga", 0.5025, 0.7488, 0.3672], ["Ga", 0.7449, 0.4965, 0.3707], ["Sb", 0.125, 0.125, 0.3212], ["Sb", 0.375, 0.375, 0.3212], ["Sb", 0.125, 0.625, 0.3212], ["Sb", 0.375, 0.875, 0.3212], ["Sb", 0.625, 0.125, 0.3212], ["Sb", 0.875, 0.375, 0.3212], ["Sb", 0.625, 0.625, 0.3212], ["Sb", 0.875, 0.875, 0.3212], ["Ga", 0.0, 0.0, 0.2753], ["Ga", 0.25, 0.25, 0.2753], ["Ga", 0.0, 0.5, 0.2753], ["Ga", 0.25, 0.75, 0.2753], ["Ga", 0.5, 0.0, 0.2753], ["Ga", 0.75, 0.25, 0.2753], ["Ga", 0.5, 0.5, 0.2753], ["Ga", 0.75, 0.75, 0.2753], ["Sb", 0.125, 0.375, 0.2294], ["Sb", 0.375, 0.125, 0.2294], ["Sb", 0.125, 0.875, 0.2294], ["Sb", 0.375, 0.625, 0.2294], ["Sb", 0.625, 0.375, 0.2294], ["Sb", 0.875, 0.125, 0.2294], ["Sb", 0.625, 0.875, 0.2294], ["Sb", 0.875, 0.625, 0.2294], ["Ga", 0.0, 0.25, 0.1835], ["Ga", 0.25, 0.0, 0.1835], ["Ga", 0.0, 0.75, 0.1835], ["Ga", 0.25, 0.5, 0.1835], ["Ga", 0.5, 0.25, 0.1835], ["Ga", 0.75, 0.0, 0.1835], ["Ga", 0.5, 0.75, 0.1835], ["Ga", 0.75, 0.5, 0.1835], ["Sb", 0.125, 0.125, 0.1376], ["Sb", 0.375, 0.375, 0.1376], ["Sb", 0.125, 0.625, 0.1376], ["Sb", 0.375, 0.875, 0.1376], ["Sb", 0.625, 0.125, 0.1376], ["Sb", 0.875, 0.375, 0.1376], ["Sb", 0.625, 0.625, 0.1376], ["Sb", 0.875, 0.875, 0.1376], ["Ga", 0.9994, 0.9972, 0.0903], ["Ga", 0.2467, 0.2561, 0.0922], ["Ga", 0.0093, 0.4882, 0.0925], ["Ga", 0.2579, 0.7512, 0.0881], ["Ga", 0.5001, 0.9963, 0.0923], ["Ga", 0.7515, 0.2511, 0.0919], ["Ga", 0.4934, 0.5032, 0.0898], ["Ga", 0.7476, 0.7564, 0.0953], ["Sb", 0.1339, 0.3751, 0.0407], ["Sb", 0.3659, 0.1252, 0.0493], ["Sb", 0.1285, 0.8743, 0.0416], ["Sb", 0.3934, 0.6372, 0.0359], ["Sb", 0.6132, 0.3669, 0.0463], ["Sb", 0.8687, 0.1207, 0.0464], ["Sb", 0.6055, 0.85, 0.051], ["Sb", 0.8786, 0.6242, 0.0567], ["Ga", 0.0147, 0.2246, 0.0011], ["Ga", 0.2336, 0.0256, 0.9968], ["Ga", 0.0282, 0.7059, 0.0075], ["Ga", 0.2452, 0.5298, 0.9937], ["Ga", 0.5214, 0.2035, 0.0022], ["Ga", 0.7115, 0.995, 0.0125], ["Ga", 0.5386, 0.7146, 0.9732], ["Ga", 0.7181, 0.5331, 0.0159], ["O", 0.1037, 0.9415, 0.9291], ["Zr", 0.6786, 0.1422, 0.7701], ["O", 0.893, 0.1124, 0.5305], ["O", 0.3466, 0.6497, 0.863], ["Si", 0.5947, 0.6582, 0.8816], ["O", 0.4886, 0.0025, 0.5907], ["Si", 0.9291, 0.2999, 0.593], ["O", 0.0052, 0.2132, 0.6159], ["O", 0.8502, 0.1194, 0.7805], ["O", 0.5172, 0.3987, 0.9043], ["O", 0.1659, 0.738, 0.7106], ["Zr", 0.1669, 0.9001, 0.5499], ["O", 0.8106, 0.2444, 0.5851], ["Si", 0.4942, 0.925, 0.7583], ["O", 0.6812, 0.3048, 0.9488], ["O", 0.8562, 0.8886, 0.4731], ["Si", 0.629, 0.6776, 0.5458], ["Zr", 0.5869, 0.9304, 0.8402], ["O", 0.1044, 0.5324, 0.8715], ["O", 0.0404, 0.8703, 0.8556], ["O", 0.2614, 0.3686, 0.6452], ["O", 0.2065, 0.0174, 0.7862], ["Zr", 0.8954, 0.8146, 0.8515], ["Zr", 0.1096, 0.4458, 0.8231], ["Zr", 0.6212, 0.4018, 0.8411], ["O", 0.5524, 0.2298, 0.7531], ["O", 0.2534, 0.5913, 0.5511], ["O", 0.5937, 0.1602, 0.6283], ["Si", 0.8312, 0.0761, 0.6933], ["Si", 0.5726, 0.2897, 0.922], ["Si", 0.9609, 0.2899, 0.7134], ["Si", 0.1431, 0.8825, 0.8874], ["O", 0.2647, 0.1665, 0.7303], ["Zr", 0.1194, 0.6613, 0.5229], ["Si", 0.7205, 0.1501, 0.8738], ["O", 0.7225, 0.1317, 0.7119], ["O", 0.5495, 0.5583, 0.8541], ["O", 0.2488, 0.196, 0.6031], ["O", 0.9316, 0.4099, 0.6192], ["Zr", 0.8303, 0.3632, 0.9329], ["O", 0.7493, 0.7141, 0.523], ["O", 0.7024, 0.0651, 0.5703], ["O", 0.0353, 0.8836, 0.6673], ["Zr", 0.7846, 0.4264, 0.7603], ["Zr", 0.1739, 0.1099, 0.8402], ["O", 0.8023, 0.5531, 0.6488], ["O", 0.4805, 0.7284, 0.6378], ["O", 0.4029, 0.0153, 0.7508], ["O", 0.5175, 0.6451, 0.9218], ["Si", 0.0594, 0.0667, 0.931], ["O", 0.0879, 0.2791, 0.8255], ["O", 0.0613, 0.5634, 0.7821], ["O", 0.1974, 0.799, 0.5032], ["O", 0.5205, 0.8555, 0.7192], ["O", 0.1831, 0.9472, 0.6135], ["O", 0.8938, 0.6726, 0.8131], ["O", 0.8296, 0.9555, 0.7158], ["O", 0.1452, 0.0928, 0.6659], ["Si", 0.9076, 0.4783, 0.6587], ["Zr", 0.3926, 0.5173, 0.8956], ["Si", 0.2755, 0.0447, 0.7461], ["O", 0.3866, 0.8632, 0.4766], ["Si", 0.9521, 0.6342, 0.7706], ["O", 0.9276, 0.0552, 0.9309], ["Si", 0.0219, 0.0897, 0.5247], ["O", 0.7475, 0.4209, 0.8807], ["O", 0.7167, 0.2186, 0.5125], ["O", 0.6802, 0.6564, 0.9818], ["O", 0.1077, 0.1381, 0.8953], ["O", 0.7198, 0.0726, 0.9135], ["O", 0.9734, 0.3394, 0.5499], ["O", 0.2721, 0.4014, 0.7892], ["Zr", 0.3591, 0.7161, 0.8119], ["O", 0.4711, 0.3537, 0.822], ["O", 0.8137, 0.8895, 0.8949], ["Zr", 0.9253, 0.244, 0.8183], ["Si", 0.4897, 0.2288, 0.6437], ["Zr", 0.1668, 0.5941, 0.6833], ["Si", 0.8628, 0.6507, 0.5399], ["O", 0.5033, 0.9921, 0.8814], ["O", 0.2261, 0.9636, 0.8652], ["O", 0.5891, 0.5827, 0.5163], ["O", 0.7294, 0.5053, 0.8106], ["O", 0.9381, 0.4204, 0.8298], ["O", 0.2169, 0.7761, 0.7982], ["Zr", 0.1294, 0.8523, 0.7581], ["O", 0.1054, 0.1101, 0.9757], ["O", 0.8823, 0.3704, 0.4782], ["O", 0.8689, 0.0386, 0.6485], ["O", 0.7828, 0.9336, 0.9701], ["O", 0.0928, 0.1846, 0.5027], ["O", 0.7243, 0.6396, 0.8921], ["Si", 0.3422, 0.3343, 0.8269], ["O", 0.9582, 0.6961, 0.5131], ["O", 0.5984, 0.9886, 0.7778], ["O", 0.0034, 0.0855, 0.8234], ["O", 0.2433, 0.6898, 0.6418], ["O", 0.3579, 0.9222, 0.6541], ["Zr", 0.3226, 0.0479, 0.6083], ["O", 0.8505, 0.5188, 0.5356], ["Si", 0.8153, 0.9856, 0.9283], ["O", 0.0861, 0.3091, 0.7029], ["O", 0.8805, 0.3865, 0.6939], ["O", 0.7286, 0.2934, 0.8005], ["O", 0.3894, 0.4667, 0.5029], ["O", 0.5314, 0.0077, 0.5029], ["O", 0.5909, 0.0707, 0.99], ["O", 0.2265, 0.9387, 0.7187], ["O", 0.5956, 0.7763, 0.8595], ["O", 0.0074, 0.9574, 0.7609], ["Zr", 0.9009, 0.8301, 0.6928], ["O", 0.9747, 0.7467, 0.7441], ["O", 0.3054, 0.011, 0.5493], ["O", 0.64, 0.9505, 0.6374], ["O", 0.0146, 0.5516, 0.6713], ["O", 0.1199, 0.6079, 0.9775], ["O", 0.3025, 0.2099, 0.8313], ["O", 0.5272, 0.3084, 0.679], ["O", 0.3398, 0.0072, 0.9592], ["O", 0.5291, 0.8558, 0.9572], ["O", 0.9256, 0.3169, 0.7601], ["Zr", 0.4903, 0.0025, 0.943], ["Zr", 0.0712, 0.6331, 0.9165], ["Zr", 0.368, 0.6822, 0.5975], ["O", 0.6183, 0.2375, 0.8787], ["O", 0.1636, 0.7575, 0.902], ["Zr", 0.5127, 0.8692, 0.6593], ["O", 0.674, 0.6525, 0.5923], ["O", 0.0447, 0.495, 0.5043], ["Zr", 0.0267, 0.0571, 0.6286], ["O", 0.3749, 0.5909, 0.7759], ["O", 0.465, 0.8511, 0.7989], ["O", 0.2832, 0.3827, 0.5632], ["O", 0.8787, 0.6763, 0.5874], ["Si", 0.5404, 0.3373, 0.7255], ["O", 0.063, 0.0442, 0.5682], ["O", 0.2509, 0.5055, 0.7199], ["O", 0.8463, 0.9209, 0.8097], ["O", 0.4345, 0.4079, 0.7379], ["O", 0.3899, 0.1483, 0.6575], ["O", 0.3064, 0.5138, 0.9438], ["O", 0.9148, 0.5055, 0.9148], ["Zr", 0.4434, 0.9082, 0.5343], ["O", 0.0541, 0.9773, 0.5011], ["Si", 0.6128, 0.0461, 0.6051], ["O", 0.1021, 0.7678, 0.57], ["Si", 0.9345, 0.4274, 0.5168], ["Si", 0.7833, 0.6614, 0.6209], ["O", 0.4899, 0.2092, 0.9459], ["O", 0.951, 0.7154, 0.9598], ["O", 0.3266, 0.815, 0.5698], ["O", 0.2948, 0.4118, 0.8627], ["O", 0.6482, 0.4123, 0.7315], ["Si", 0.3076, 0.3163, 0.6035], ["O", 0.8652, 0.563, 0.7462], ["O", 0.4309, 0.5408, 0.5791], ["O", 0.9262, 0.6808, 0.8877], ["Zr", 0.8503, 0.5394, 0.8558], ["Zr", 0.8192, 0.6337, 0.9432], ["Si", 0.344, 0.4919, 0.5467], ["O", 0.5402, 0.774, 0.5496], ["O", 0.9288, 0.1653, 0.7031], ["Zr", 0.2062, 0.8539, 0.6633], ["Si", 0.7771, 0.16, 0.5489], ["O", 0.8021, 0.4866, 0.973], ["O", 0.1555, 0.636, 0.4626], ["O", 0.6858, 0.0759, 0.8358], ["O", 0.9459, 0.281, 0.9579], ["O", 0.4397, 0.298, 0.6063], ["Zr", 0.2158, 0.231, 0.678], ["Si", 0.3366, 0.4783, 0.7551], ["O", 0.8354, 0.2154, 0.8707], ["O", 0.7989, 0.7587, 0.6544], ["Si", 0.926, 0.0143, 0.7922]]}, "structure_after_r2scan": {"lattice_angstrom": [[12.272, 0.0, 0.0], [0.0, 12.272, 0.0], [0.0, 0.0, 33.434]], "sites_fractional": [["Ga", 0.9778, 0.9513, 0.4508], ["Ga", 0.1925, 0.2206, 0.4584], ["Ga", 0.0533, 0.5378, 0.4481], ["Ga", 0.2624, 0.7701, 0.4536], ["Ga", 0.4808, 0.9718, 0.4516], ["Ga", 0.7762, 0.2733, 0.4627], ["Ga", 0.5041, 0.5112, 0.4741], ["Ga", 0.779, 0.7727, 0.4588], ["Sb", 0.1309, 0.3746, 0.4086], ["Sb", 0.3621, 0.1247, 0.4178], ["Sb", 0.1274, 0.8697, 0.4053], ["Sb", 0.3908, 0.628, 0.4175], ["Sb", 0.6216, 0.3794, 0.4222], ["Sb", 0.879, 0.1258, 0.4163], ["Sb", 0.6296, 0.8694, 0.4113], ["Sb", 0.8773, 0.6218, 0.4146], ["Ga", 0.9957, 0.2461, 0.3668], ["Ga", 0.2501, 0.0045, 0.3656], ["Ga", 0.9942, 0.7442, 0.3652], ["Ga", 0.2651, 0.5072, 0.3684], ["Ga", 0.4995, 0.2549, 0.3713], ["Ga", 0.754, 0.0049, 0.3683], ["Ga", 0.5022, 0.7479, 0.3667], ["Ga", 0.7444, 0.4964, 0.37], ["Sb", 0.125, 0.125, 0.3212], ["Sb", 0.375, 0.375, 0.3212], ["Sb", 0.125, 0.625, 0.3212], ["Sb", 0.375, 0.875, 0.3212], ["Sb", 0.625, 0.125, 0.3212], ["Sb", 0.875, 0.375, 0.3212], ["Sb", 0.625, 0.625, 0.3212], ["Sb", 0.875, 0.875, 0.3212], ["Ga", 0.0, 0.0, 0.2753], ["Ga", 0.25, 0.25, 0.2753], ["Ga", 0.0, 0.5, 0.2753], ["Ga", 0.25, 0.75, 0.2753], ["Ga", 0.5, 0.0, 0.2753], ["Ga", 0.75, 0.25, 0.2753], ["Ga", 0.5, 0.5, 0.2753], ["Ga", 0.75, 0.75, 0.2753], ["Sb", 0.125, 0.375, 0.2294], ["Sb", 0.375, 0.125, 0.2294], ["Sb", 0.125, 0.875, 0.2294], ["Sb", 0.375, 0.625, 0.2294], ["Sb", 0.625, 0.375, 0.2294], ["Sb", 0.875, 0.125, 0.2294], ["Sb", 0.625, 0.875, 0.2294], ["Sb", 0.875, 0.625, 0.2294], ["Ga", 0.0, 0.25, 0.1835], ["Ga", 0.25, 0.0, 0.1835], ["Ga", 0.0, 0.75, 0.1835], ["Ga", 0.25, 0.5, 0.1835], ["Ga", 0.5, 0.25, 0.1835], ["Ga", 0.75, 0.0, 0.1835], ["Ga", 0.5, 0.75, 0.1835], ["Ga", 0.75, 0.5, 0.1835], ["Sb", 0.125, 0.125, 0.1376], ["Sb", 0.375, 0.375, 0.1376], ["Sb", 0.125, 0.625, 0.1376], ["Sb", 0.375, 0.875, 0.1376], ["Sb", 0.625, 0.125, 0.1376], ["Sb", 0.875, 0.375, 0.1376], ["Sb", 0.625, 0.625, 0.1376], ["Sb", 0.875, 0.875, 0.1376], ["Ga", 0.9988, 0.9971, 0.09], ["Ga", 0.2464, 0.2574, 0.0912], ["Ga", 0.0084, 0.4884, 0.0917], ["Ga", 0.2576, 0.7524, 0.0874], ["Ga", 0.4996, 0.9961, 0.0921], ["Ga", 0.752, 0.2508, 0.0913], ["Ga", 0.493, 0.5022, 0.0892], ["Ga", 0.7457, 0.7582, 0.0951], ["Sb", 0.1316, 0.3734, 0.0381], ["Sb", 0.3641, 0.1233, 0.0478], ["Sb", 0.1267, 0.8737, 0.0399], ["Sb", 0.3922, 0.6356, 0.0339], ["Sb", 0.6116, 0.3648, 0.0447], ["Sb", 0.8677, 0.1187, 0.0445], ["Sb", 0.6039, 0.8505, 0.049], ["Sb", 0.8769, 0.6259, 0.0556], ["Ga", 0.0132, 0.2217, 0.9984], ["Ga", 0.2317, 0.0246, 0.9947], ["Ga", 0.0251, 0.7057, 0.0056], ["Ga", 0.2429, 0.5285, 0.9915], ["Ga", 0.5196, 0.1995, 0.0005], ["Ga", 0.7122, 0.9937, 0.01], ["Ga", 0.5343, 0.7126, 0.9719], ["Ga", 0.7174, 0.5335, 0.0154], ["O", 0.106, 0.9391, 0.9247], ["Zr", 0.675, 0.1394, 0.7686], ["O", 0.8961, 0.1126, 0.5227], ["O", 0.3427, 0.6441, 0.8573], ["Si", 0.5919, 0.6561, 0.8797], ["O", 0.4986, 0.9922, 0.5873], ["Si", 0.9302, 0.2989, 0.59], ["O", 0.0133, 0.222, 0.6146], ["O", 0.848, 0.1138, 0.777], ["O", 0.5147, 0.3954, 0.9013], ["O", 0.1591, 0.7274, 0.7002], ["Zr", 0.1659, 0.9073, 0.5486], ["O", 0.8185, 0.2335, 0.5806], ["Si", 0.4907, 0.9239, 0.7545], ["O", 0.6775, 0.3042, 0.9472], ["O", 0.8565, 0.89, 0.4699], ["Si", 0.6261, 0.6681, 0.5427], ["Zr", 0.5804, 0.9278, 0.8376], ["O", 0.1, 0.5272, 0.8703], ["O", 0.0374, 0.8681, 0.8519], ["O", 0.2357, 0.39, 0.645], ["O", 0.202, 0.0219, 0.7788], ["Zr", 0.8927, 0.8116, 0.8485], ["Zr", 0.1087, 0.441, 0.822], ["Zr", 0.6185, 0.3994, 0.8406], ["O", 0.5472, 0.2262, 0.7529], ["O", 0.2526, 0.5892, 0.5471], ["O", 0.6006, 0.1776, 0.6112], ["Si", 0.8217, 0.0759, 0.6889], ["Si", 0.5697, 0.2871, 0.9204], ["Si", 0.9426, 0.2935, 0.712], ["Si", 0.1419, 0.8788, 0.883], ["O", 0.2656, 0.159, 0.7185], ["Zr", 0.1188, 0.6657, 0.523], ["Si", 0.7177, 0.1457, 0.8714], ["O", 0.7113, 0.1222, 0.7099], ["O", 0.5469, 0.5561, 0.8522], ["O", 0.2534, 0.2007, 0.6145], ["O", 0.9137, 0.4078, 0.6158], ["Zr", 0.8271, 0.3648, 0.9328], ["O", 0.7442, 0.7129, 0.521], ["O", 0.7104, 0.0559, 0.5631], ["O", 0.0277, 0.8745, 0.6604], ["Zr", 0.7741, 0.4279, 0.76], ["Zr", 0.1737, 0.1047, 0.8348], ["O", 0.7975, 0.5567, 0.6475], ["O", 0.4993, 0.7477, 0.6338], ["O", 0.3957, 0.0084, 0.7449], ["O", 0.513, 0.643, 0.9193], ["Si", 0.0601, 0.0638, 0.927], ["O", 0.0856, 0.274, 0.8205], ["O", 0.0596, 0.5573, 0.7813], ["O", 0.1979, 0.8028, 0.5035], ["O", 0.5259, 0.8613, 0.7148], ["O", 0.1791, 0.9633, 0.6131], ["O", 0.8927, 0.6675, 0.8107], ["O", 0.8313, 0.9532, 0.7089], ["O", 0.1097, 0.0977, 0.6693], ["Si", 0.9002, 0.4774, 0.6556], ["Zr", 0.3889, 0.5163, 0.8927], ["Si", 0.2689, 0.0386, 0.7378], ["O", 0.3841, 0.8645, 0.4747], ["Si", 0.9517, 0.6279, 0.7686], ["O", 0.9281, 0.051, 0.9274], ["Si", 0.0258, 0.0933, 0.5198], ["O", 0.7478, 0.4165, 0.8792], ["O", 0.7174, 0.2192, 0.5088], ["O", 0.6768, 0.6543, 0.979], ["O", 0.1064, 0.1326, 0.89], ["O", 0.719, 0.0704, 0.9114], ["O", 0.9757, 0.3425, 0.5477], ["O", 0.2725, 0.3963, 0.7855], ["Zr", 0.3612, 0.7078, 0.8061], ["O", 0.4697, 0.3541, 0.8187], ["O", 0.8113, 0.8889, 0.8914], ["Zr", 0.9228, 0.2387, 0.8157], ["Si", 0.5045, 0.223, 0.6401], ["Zr", 0.1727, 0.5739, 0.6734], ["Si", 0.8593, 0.6517, 0.5377], ["O", 0.5004, 0.9907, 0.8791], ["O", 0.2246, 0.9573, 0.8591], ["O", 0.5906, 0.5726, 0.5131], ["O", 0.7259, 0.5049, 0.8102], ["O", 0.9362, 0.415, 0.8288], ["O", 0.2216, 0.7686, 0.7885], ["Zr", 0.1267, 0.8397, 0.7495], ["O", 0.1051, 0.1089, 0.9714], ["O", 0.885, 0.3716, 0.4757], ["O", 0.8617, 0.0515, 0.6431], ["O", 0.782, 0.9304, 0.9674], ["O", 0.0971, 0.1868, 0.4977], ["O", 0.722, 0.6376, 0.8897], ["Si", 0.3412, 0.3317, 0.8238], ["O", 0.9574, 0.7003, 0.5129], ["O", 0.5899, 0.9905, 0.776], ["O", 0.0039, 0.0805, 0.8179], ["O", 0.2579, 0.6782, 0.636], ["O", 0.3521, 0.9133, 0.6486], ["Zr", 0.3305, 0.0442, 0.6074], ["O", 0.8487, 0.5201, 0.5323], ["Si", 0.8147, 0.9829, 0.9257], ["O", 0.0687, 0.3174, 0.7039], ["O", 0.8669, 0.3889, 0.691], ["O", 0.7223, 0.2915, 0.7988], ["O", 0.3879, 0.4576, 0.5027], ["O", 0.5331, 0.0017, 0.502], ["O", 0.5896, 0.0674, 0.987], ["O", 0.2191, 0.9324, 0.7108], ["O", 0.591, 0.7735, 0.8568], ["O", 0.0055, 0.9484, 0.7552], ["Zr", 0.9002, 0.8224, 0.6895], ["O", 0.9764, 0.7378, 0.741], ["O", 0.3089, 0.0148, 0.5483], ["O", 0.6481, 0.9727, 0.6363], ["O", 0.0138, 0.5431, 0.6654], ["O", 0.1189, 0.6095, 0.9752], ["O", 0.3022, 0.207, 0.8275], ["O", 0.5502, 0.2869, 0.6782], ["O", 0.3368, 0.0052, 0.9568], ["O", 0.5264, 0.8524, 0.9535], ["O", 0.9099, 0.3174, 0.7586], ["Zr", 0.4875, 0.9997, 0.9412], ["Zr", 0.0695, 0.6313, 0.9148], ["Zr", 0.392, 0.6899, 0.5945], ["O", 0.6166, 0.2342, 0.877], ["O", 0.1624, 0.7537, 0.8973], ["Zr", 0.5164, 0.8913, 0.6557], ["O", 0.6701, 0.6459, 0.5892], ["O", 0.0449, 0.4991, 0.503], ["Zr", 0.0184, 0.0586, 0.6248], ["O", 0.3839, 0.5801, 0.7712], ["O", 0.4628, 0.8461, 0.7941], ["O", 0.2831, 0.3805, 0.5654], ["O", 0.8743, 0.6755, 0.5853], ["Si", 0.5375, 0.3299, 0.7233], ["O", 0.0642, 0.0544, 0.5644], ["O", 0.2437, 0.5066, 0.7186], ["O", 0.8467, 0.9147, 0.805], ["O", 0.4226, 0.3944, 0.7287], ["O", 0.4323, 0.1152, 0.6502], ["O", 0.3005, 0.5161, 0.94], ["O", 0.9116, 0.506, 0.9135], ["Zr", 0.4405, 0.904, 0.5315], ["O", 0.0585, 0.9781, 0.4983], ["Si", 0.6201, 0.0509, 0.5984], ["O", 0.1033, 0.7765, 0.5713], ["Si", 0.9352, 0.4297, 0.5144], ["Si", 0.7779, 0.6616, 0.6183], ["O", 0.4864, 0.2075, 0.944], ["O", 0.9501, 0.7138, 0.9571], ["O", 0.3238, 0.8206, 0.5711], ["O", 0.2909, 0.409, 0.8591], ["O", 0.636, 0.4151, 0.7318], ["Si", 0.3012, 0.3274, 0.6087], ["O", 0.8633, 0.5579, 0.7444], ["O", 0.4297, 0.539, 0.5778], ["O", 0.9248, 0.6798, 0.8852], ["Zr", 0.8511, 0.5363, 0.8547], ["Zr", 0.8155, 0.6356, 0.9416], ["Si", 0.3411, 0.4893, 0.546], ["O", 0.5261, 0.756, 0.5475], ["O", 0.9112, 0.1712, 0.7008], ["Zr", 0.2021, 0.8385, 0.6538], ["Si", 0.7816, 0.1558, 0.5432], ["O", 0.7995, 0.4881, 0.9717], ["O", 0.1532, 0.6431, 0.4625], ["O", 0.6818, 0.0717, 0.8335], ["O", 0.9438, 0.28, 0.9554], ["O", 0.4308, 0.3119, 0.616], ["Zr", 0.1831, 0.2347, 0.6755], ["Si", 0.3351, 0.471, 0.7507], ["O", 0.8332, 0.2076, 0.8664], ["O", 0.7925, 0.7614, 0.6505], ["Si", 0.9265, 0.008, 0.7872]]}, "definitions": "The barrier for holes is the channel's valence edge less the insulator's, and that for electrons is the insulator's conduction edge less the channel's. By our own rule, the glass's valence edge passes over one filled level for every 20 anions, which in oxides usually puts it 0.2 to 0.7 eV under the highest, and with nitrogen can put it further. Its conduction edge passes over up to as many empty levels that are spread over fewer than ten atoms.", "run_times": ["r²SCAN and HSE06 on the channel's crystal in our DFT code (8 atoms): 64 s on 16 vCPUs (AMD EPYC).", "melt, quench and vibrations of the glass with PET-MAD, 6 runs (108 atoms): 3,154 to 3,234 s each on 4 vCPUs (AMD EPYC).", "r²SCAN relaxation of the glass in our DFT code, 6 runs (108 atoms): 109 to 678 s each on 16 vCPUs (AMD EPYC, Intel Xeon).", "levels of the glass in our DFT code, once with HSE06 and twice with dielectric-dependent PBE0, 6 runs (108 atoms): 219 to 726 s each on 16 vCPUs (AMD EPYC, Intel Xeon).", "melt and quench of the insulator on the channel with PET-MAD, 10 runs (262 atoms): 1,162 to 1,742 s each on 16 vCPUs (AMD EPYC).", "r²SCAN relaxation of the stack in our DFT code, 10 runs (262 atoms): 346 to 1,189 s each on 16 vCPUs (AMD EPYC, Intel Xeon)."]}